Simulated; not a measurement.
{"material": "amorphous ZrO₂", "defect": "Al in place of Zr", "method": "These results are calculated by density functional theory, in the hybrid HSE06 unless a key names another functional. The film is modelled by 6 periodic cells, with no surface, which were chosen from 12 for a low energy and a wide gap. First the learned potential PET-MAD-S 1.6 quenched them from the melt at about 70 K/ps, with springs to keep hot anions from pairing. r²SCAN then aged each by keeping whichever of over 100 local disturbances lowered it, and r²SCAN+rVV10 relaxed it to zero stress. Plain r²SCAN then relaxed its atoms once more. Each site is a random Zr atom of a cell. The film only relaxes about the defect, and isn't melted or annealed with it, so an impurity that was there during growth may be bonded otherwise. Our plane-wave PAW DFT code relaxed each charge at fixed volume and spin, first in r²SCAN (500 eV) from distorted starts and from the neighbouring charges' structures, and then in HSE06 (450 eV) from the best of those, at Γ. Spin–orbit coupling and zero-point motion are left out. Charged cells have Kumagai and Oba's correction, and vertical levels that of Gake et al., both in our own code, with the film's dielectric constants from perturbation theory in r²SCAN, at Γ in one to three of its cells.", "known_error": "In our tests, mostly on vacancies, H and main-group guests in oxides and nitrides, a site's thermodynamic level in HSE06 moved by 0.05 eV in VASP at the same structures (root mean square), by 0.2 in a cell four times as large, and by 0.2 with 60% more starts, which moved a mean of six sites by 0.1. Most hardly moved, and a few by 1 eV or more. Those starts moved HSE06's vertical levels by 0.4 eV, and formation energies in both HSE06 and r²SCAN by 0.2, apart from two sites in Si₃N₄. Where we compared them, HSE06's gaps of such cells lay from about 1.5 eV under measured ones (SiO₂ and AlN) to about 1 over (Nb₂O₅), so whether a level near an edge is in a real film's gap isn't settled.", "check_against_measurements": "In HSE06, eleven vertical levels in amorphous oxides were 0.9 eV from measured absorption, photoemission and detrapping energies (root mean square), which misses our bar of 0.6, though an absorption also has the attraction that these leave out. The error in a change was 1.2 eV, against 2.1 for predicting none. HSE06's thermodynamic levels in two silicate glasses failed against redox potentials in melts: under 80% of pairs were in order, and changes were worse than predicting none. A melt compensates each charge and these cells don't, and the errors follow the defect's charge, by about 1 eV for each unit.", "definitions": "A level is the Fermi level at which two relaxed charges are equal in energy, whatever barrier lies between them. A vertical level keeps the atoms of its first charge, and has no attraction between electron and hole. Each method's edges are its own highest filled and lowest empty levels of the same cell with nothing added. They can be tail states, and they and the film's own traps can lie on the miscoordinated atoms that a fast quench leaves. U is the level at which a charge gains an electron less that at which it loses one. It is given only at sites where every carrier is on or beside the defect, and the spin on the Al changes in both steps with no bond between anions made or broken, so its mean needn't be the difference of the mean levels. A carrier counts as spread if under about half of it lies in a sphere of 15 atoms' volume. So small a cell can't hold a shallow, hydrogen-like state. A state with no unpaired electron is spin-restricted. Each method has its own state of each charge, which is the lowest that it found, except that one with a spread carrier has to be 0.7 eV lower to count, and one with a carrier trapped elsewhere 0.5 eV. Charges that weren't tried can be lower, as the film itself can trap further carriers. A bond is any contact within 0.45 Å of the covalent radii's sum that no third atom bridges at over 80°. Formation energies have the Fermi level at the method's own valence edge, and exchange atoms with fcc Al and ω-Zr. They leave out what the glass itself gained, where undoing the defect shows a gain. If the Al held all the change, its formal valence would be the charge plus 4. An atom's spin or share is that in its Voronoi cell.", "charges_tried": ["0", "−1"], "site": "3 of 6", "place_angstrom": [1.77, 4.26, 8.33], "bonds_of_the_Zr_that_was_there_in_r2scan": "O at 2.01, O at 2.03, O at 2.04, O at 2.09, O at 2.16, O at 2.23 Å", "the_host_cells_atoms_by_number_of_bonds_in_r2scan": {"O": {"2": 2, "3": 44, "4": 26}, "Zr": {"5": 1, "6": 14, "7": 17, "8": 4}}, "structure_before_relaxing_made_from_the_r2scan_host": {"lattice_angstrom": [[10.934, -0.122, 0.162], [-0.114, 11.28, 0.072], [0.161, 0.07, 10.862]], "positions_angstrom": {"O1": [3.13, 9.31, 3.2], "O2": [2.6, 5.38, 9.8], "O3": [5.47, 4.79, 5.38], "O4": [10.8, 6.61, 10.31], "O5": [4.55, 7.03, 3.26], "O6": [2.62, 10.76, 8.12], "O7": [4.6, 0.75, 9.43], "O8": [3.43, 4.46, 2.07], "O9": [6.38, 7.21, 7.99], "O10": [10.29, 1.44, 11.53], "O11": [7.09, 6.42, 3.68], "O12": [6.81, 1.28, 4.74], "O13": [9.45, -0.11, 6.65], "O14": [0.7, 9.49, 3.93], "O15": [7.52, 9.7, 7.96], "O16": [8.4, 7.69, 9.93], "O17": [2.09, 2.19, 8.44], "O18": [2.09, 0.56, 2.9], "O19": [9.95, 2.79, 7.47], "O20": [8.09, 10.7, 4.19], "O21": [4.83, 9.09, 8.9], "O22": [7.8, 10.85, 10.19], "O23": [1.36, 7.56, 6.01], "O24": [4.35, 2.72, 0.36], "O25": [3.5, 4.63, 7.32], "O26": [9.49, 7.07, 3.08], "O27": [10.01, 9.75, 10.71], "O28": [7.24, 2.45, 10.12], "O29": [2.85, 8.97, 0.73], "O30": [9.56, 6.37, 6.43], "O31": [8.59, 5.69, 1.14], "O32": [11.3, 3.45, 9.98], "O33": [6.01, 9.33, 2.89], "O34": [0.92, 5.54, 1.14], "O35": [10.4, 11.09, 2.65], "O36": [4.42, 11.37, 4.52], "O37": [10.81, 5.21, 4.39], "O38": [1.76, 3.09, 3.58], "O39": [4.76, 0.81, 1.92], "O40": [8.69, 3.93, 5.16], "O41": [4.44, 7.04, 6.27], "O42": [0.84, 10.7, 6.16], "O43": [-0.87, 3.77, 2.12], "O44": [10.79, 1.36, 4.8], "O45": [3.03, 5.32, 4.55], "O46": [4.48, 3.01, 3.83], "O47": [6.97, 3.86, 3.37], "O48": [7.43, 1.69, 7.17], "O49": [7.08, 4.29, 7.31], "O50": [3.61, 6.7, 0.73], "O51": [1.58, 7.08, 3.39], "O52": [0.49, 8.33, 1.2], "O53": [8.52, -2.15, 1.88], "O54": [2.6, 1.38, 5.91], "O55": [9.32, 8.7, 5.12], "O56": [7.27, 0.68, 1.59], "O57": [3.28, 9.25, 5.98], "O58": [-0.09, 0.63, 8.6], "O59": [2.0, -0.06, 10.96], "O60": [5.85, 5.12, 1.22], "O61": [8.75, 4.98, 9.45], "O62": [4.89, 2.57, 6.55], "O63": [2.16, 8.43, 9.18], "O64": [5.61, 5.13, 9.49], "O65": [1.75, 2.48, 11.95], "O66": [5.15, 10.12, 0.27], "O67": [11.18, 5.35, 8.0], "O68": [6.61, 9.12, 5.47], "O69": [5.36, 10.92, 7.0], "O70": [6.27, 7.72, 11.27], "O71": [10.48, 8.63, 8.12], "O72": [1.26, 3.57, 6.27], "Zr73": [6.75, 3.14, 5.47], "Zr74": [9.7, 6.71, 8.46], "Zr75": [10.09, 10.6, 4.74], "Zr76": [8.11, 3.04, 8.47], "Zr77": [9.52, 7.8, 0.93], "Zr78": [0.22, 1.96, 2.57], "Zr79": [1.01, 1.56, 10.16], "Zr80": [1.61, 5.07, 3.0], "Zr81": [6.15, 0.06, 3.25], "Zr82": [8.96, -0.27, 1.03], "Zr83": [0.53, 1.47, 6.7], "Zr84": [10.26, 4.59, 0.39], "Zr85": [1.49, 9.95, 1.99], "Zr86": [3.31, 3.48, 5.48], "Zr87": [4.24, 4.82, 10.97], "Zr88": [5.41, 5.53, 7.36], "Zr89": [6.99, 5.89, -0.26], "Zr90": [7.69, 8.39, 3.82], "Zr91": [8.64, 5.02, 3.35], "Zr92": [4.13, 0.97, 7.46], "Zr93": [3.44, 10.21, 9.93], "Zr94": [5.26, 5.06, 3.3], "Zr95": [5.36, 8.72, 6.94], "Zr96": [4.59, 8.38, 1.72], "Zr97": [3.38, 2.28, 2.22], "Zr98": [1.96, 7.23, 10.82], "Zr99": [10.34, 4.45, 6.24], "Zr100": [7.32, 11.15, 6.26], "Zr101": [2.62, 10.86, 4.73], "Zr102": [10.79, 7.36, 4.73], "Zr103": [9.37, 10.25, 8.75], "Zr104": [3.12, 7.51, 4.69], "Zr105": [1.57, 9.12, 7.35], "Zr106": [6.62, 9.15, 9.83], "Zr107": [5.93, 1.19, 10.98], "Al108": [1.77, 4.26, 8.33]}}, "gap_in_hse06_ev": 5.15, "gap_in_r2scan_ev": 3.99, "levels": [{"charges": "0/−1", "above_valence_edge_in_hse06_ev": 0.9, "below_conduction_edge_in_hse06_ev": 4.25, "above_valence_edge_in_r2scan_ev": 0.17, "notes_on_hse06": ["Here the spin changes on the atoms beside the Al, and hardly on the Al itself."]}], "vertical_levels": [{"from_charge": "0", "to_charge": "−1", "above_valence_edge_in_hse06_ev": 2.58, "below_conduction_edge_in_hse06_ev": 2.57}], "states_in_hse06": [{"charge": "0", "unpaired_electrons": 1, "carriers": "on or beside the defect", "lowest_of_the_charges_tried_at_fermi_levels": "below 0.90 eV", "formation_energy_in_r2scan_ev": 4.28, "bonds_of_the_added_Al": "O at 1.81, O at 1.83, O at 1.89, O at 1.90, O at 2.09 Å", "atoms_with_most_spin": [{"atom": "O25", "spin": 0.8, "from_the_added_atom_angstrom": 2.1, "bonds": "Al at 2.09, Zr at 2.23, Zr at 2.30 Å"}, {"atom": "O62", "spin": 0.19, "from_the_added_atom_angstrom": 3.8, "bonds": "Zr at 2.03, Zr at 2.10, Zr at 2.48 Å"}], "other_minima": [{"uncorrected_energy_over_this_in_hse06_ev": -0.25, "unpaired_electrons": 1, "carriers": "some trapped elsewhere in the film"}, {"uncorrected_energy_over_this_in_hse06_ev": 0.23, "unpaired_electrons": 1}], "unpaired_electrons_tried_in_either_method": [1], "starts": {"HSE06": 4, "r²SCAN": 12}, "largest_force_ev_per_angstrom": 0.026, "relaxed_positions_of_atoms_that_moved_over_0.15_angstrom": {"O17": [2.04, 2.4, 8.45], "O25": [3.32, 4.61, 7.35], "O62": [4.69, 2.81, 6.76], "O67": [11.35, 5.22, 8.02], "O72": [1.17, 3.44, 6.1], "Zr74": [9.84, 6.64, 8.51], "Al108": [1.67, 4.24, 8.59]}}, {"charge": "−1", "unpaired_electrons": 0, "lowest_of_the_charges_tried_at_fermi_levels": "above 0.90 eV", "formation_energy_in_r2scan_ev": 4.45, "correction_included_in_hse06_ev": 0.27, "bonds_of_the_added_Al": "O at 1.80, O at 1.82, O at 1.82, O at 1.84 Å", "unpaired_electrons_tried_in_either_method": [0], "starts": {"HSE06": 1, "r²SCAN": 9}, "largest_force_ev_per_angstrom": 0.014, "relaxed_positions_of_atoms_that_moved_over_0.15_angstrom": {"O2": [2.48, 5.23, 9.77], "O10": [10.33, 1.3, 11.69], "O17": [1.81, 2.58, 8.53], "O30": [9.72, 6.37, 6.49], "O32": [10.53, 3.21, 10.07], "O61": [8.64, 5.1, 9.33], "O67": [11.32, 5.21, 8.07], "Zr79": [0.91, 1.69, 10.15], "Al108": [1.91, 4.4, 8.25]}}]}